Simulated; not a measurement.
{"formula": "K2BeSnSe4", "space_group": "I-4", "property": "Bader charges", "method": {"name": "r²SCAN+rVV10, with Bader's analysis of the density", "program": "our DFT code", "known_error": "In our tests on over 100 crystals, our DFT code's and VASP's mean charges of an element differed by 0.01 e in the median, and by about 0.3 e at most, in perchlorates, where our DFT code's match a calculation with all the electrons."}, "notes": ["A Bader charge is not an oxidation state: in a salt it's usually smaller, and in an alloy it also counts how the atoms share the space.", "Our own script averages the atoms' charges, and gives any maximum of the density on a bond between two like atoms of a non-metal or metalloid to those atoms.", "The values leave out spin–orbit coupling.", "The remaining notes are on the crystal's structure and ground state.", "The gap in r²SCAN+rVV10 is typically 20 to 30% too narrow, by our tests."], "structure": {"cell": {"a": 7.242, "c": 8.482}, "sites": [["K", "2a", 0, 0, 0], ["K", "2c", 0, 0.5, 0.25], ["Be", "2b", 0, 0, 0.5], ["Sn", "2d", 0, 0.5, 0.75], ["Se", "8g", 0.159, 0.236, 0.6053]], "relaxed_in": "r²SCAN+rVV10", "starting_structure": "a calculated one from the Alexandria database"}, "values": {"mean_charges_e": {"K": 0.82, "Be": 1.64, "Sn": 1.23, "Se": -1.12}, "mean_basin_volumes_Å3": {"K": 21.9, "Be": 2.5, "Sn": 21.3, "Se": 38.7}}, "ground_state": {"method": "r²SCAN+rVV10", "program": "our DFT code", "energy_above_hull_meV_per_atom": 27, "magnetic_order": "none"}, "run_times": {"this_property": ["Our DFT code, r²SCAN+rVV10 single point with Bader charges (8 atoms, 192 k-points): 34 s on 4 vCPUs (Intel Xeon)."]}}